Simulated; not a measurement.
{"formula": "Ca4Ni3Zn", "space_group": "Pmm2", "property": "Bader charges", "method": {"name": "r²SCAN, with Bader's analysis of the density", "program": "our DFT code", "known_error": "In our tests on over 100 crystals, our DFT code's and VASP's mean charges of an element differed by 0.01 e in the median, and by about 0.3 e at most, in perchlorates, where our DFT code's match a calculation with all the electrons."}, "notes": ["Sites are numbered by element in the order of the structure's list, and are given only where an element's atoms differ by 0.05 e or more.", "A Bader charge is not an oxidation state: in a salt it's usually smaller, and in an alloy it also counts how the atoms share the space.", "Our own script averages the atoms' charges, and gives any maximum of the density on a bond between two like atoms of a non-metal or metalloid to those atoms.", "Electrons between the atoms, as in an electride, count as an atom's unless the density has a maximum there."], "structure": {"cell": {"a": 4.097, "b": 4.262, "c": 10.476}, "sites": [["Ca", "1a", 0, 0, 0], ["Ca", "1b", 0, 0.5, 0.4958], ["Ca", "1c", 0.5, 0, 0.7008], ["Ca", "1d", 0.5, 0.5, 0.223], ["Ni", "1a", 0, 0, 0.3117], ["Ni", "1b", 0, 0.5, 0.799], ["Ni", "1c", 0.5, 0, 0.4024], ["Zn", "1d", 0.5, 0.5, 0.909]], "relaxed_in": "r²SCAN", "starting_structure": "a calculated one from the Alexandria database"}, "values": {"mean_charges_e": {"Ca": 1.29, "Ni": -1.35, "Zn": -1.08}, "charges_of_unlike_sites_e": {"Ni1": -1.33, "Ni2": -1.42, "Ni3": -1.31}, "mean_basin_volumes_Å3": {"Ca": 16.1, "Ni": 29.4, "Zn": 30.3}}, "ground_state": {"method": "r²SCAN", "program": "our DFT code", "energy_above_hull_meV_per_atom": 41, "magnetic_order": "none"}, "run_times": {"this_property": ["Our DFT code, r²SCAN single point with Bader charges (8 atoms, 486 k-points): 71 s on 4 vCPUs (AMD EPYC)."]}}